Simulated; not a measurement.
{"formula": "Ce2O2Se", "space_group": "P-3m1", "property": "magnetic ordering temperature, exchange couplings and magnons", "method": {"name": "r²SCAN fit to collinear orders' energies, with a classical Monte Carlo", "program": "The DFT code and UppASD 6.0.2", "known_error": "Our tests had too few crystals with such spins to give its error."}, "notes": ["The couplings are from the energies of collinear orders, with the relaxed crystal held. 20 runs were made, in cells of up to 20 atoms. The k-meshes have 48 to 196 points.", "The Curie–Weiss temperature is much rougher than an ordering temperature, and can have the wrong sign where couplings compete.", "With the same couplings, quantum spins S would have mean-field and Curie–Weiss temperatures (S + 1)/S times as large as these classical ones.", "The remaining notes are on the crystal's structure and ground state.", "r²SCAN leaves the 4f electron of trivalent Ce at the Fermi level, which can make an insulator a metal. A partly filled 4f shell has several states in r²SCAN, and a calculation can end in one that is up to 0.1 eV per atom above the lowest.", "Beside the open 4f shell of trivalent Ce, Eu or Yb, the gap in r²SCAN usually opens at the 4f levels, and was 4 to 8 times too narrow in our tests on five oxides.", "r²SCAN can choose the wrong magnetic order, or give one to a crystal that really has none."], "caution": "Some of these results are doubtful; see the notes after them.", "structure": {"cell": {"a": 4.027, "c": 7.107}, "sites": [["Ce", "2d", "1/3", "2/3", 0.2895], ["O", "2d", "1/3", "2/3", 0.6246], ["Se", "1a", 0, 0, 0]], "relaxed_in": "r²SCAN", "starting_structure": "a calculated one from the Materials Project"}, "values": {"neel_temperature_K": null}, "ground_state": {"method": "r²SCAN", "program": "dft", "energy_above_hull_meV_per_atom": 0, "magnetic_order": "antiferromagnetic"}, "notes_on_the_results": {"notes": ["The fit is too poor for any of the figures below to be given as a value. Such a misfit comes from couplings of more than two spins, from orbitals that are filled differently in different orders, or from longer couplings than could be fitted.", "They are fitted to E = −Σ J e·e over pairs of unit vectors, so a positive J favours parallel spins. There are 7 couplings, out to 7.0 Å, which take in those of longer bonds. Of the couplings, 4 are too small to tell from none, and taken as none. The fit misses the energies by 0.95 meV per spin, where those energies span 6.1 meV per spin. The spins are Ce 1.0 μB, by the orders' net moments. Spin–orbit coupling is left out, and the functional describes the f moments of Ce badly, so what follows may be far from the truth.", "The chief couplings in meV, each with the first atom's number of such neighbours and how their spins lie: Ce–Ce −0.67 (3 at 3.79 Å, opposed), +0.73 (6 at 4.03 Å, parallel), −0.59 (3 at 5.53 Å, opposed).", "All of one atom's couplings add up to: Ce +8.16 meV. In such a sum each counts as positive where it favours this order. In the model, parallel spins lie 3.8 meV per spin above this order, with the structure held.", "In the model this order is stable against every small turn, so no spiral, canting or other order lies lower.", "In a classical Monte Carlo (UppASD) it orders at 20 K, against 32 K in mean field. In one direction its order has next to no stiffness, since its layers or chains are hardly coupled or since couplings cancel, and a lone layer or chain of such spins never quite orders. So the Monte Carlo's figure is only an estimate: the temperature at which the order spreads across the finite sample that was simulated, or across one of its layers. Whether and where the real crystal orders would depend on its anisotropy and on quantum fluctuations, which are left out. The Curie–Weiss temperature is +2.3 K for these classical spins.", "Magnons, by UppASD's linear spin-wave theory without anisotropy: their band is 21 meV wide, and long waves travel at 4.6 km/s in the fastest direction. The long waves' speed in the slowest direction couldn't be settled.", "The remaining notes are on the crystal's structure and ground state.", "An estimate puts this formula's other structure higher. It rests on a stored DFT result in the DFT code's r²SCAN."]}, "run_times": {"this_property": ["r²SCAN single point, 11 runs (spin-polarised): from 47 s (5 atoms, 196 k-points) to 9.3 min (10 atoms, 96 k-points) on 4 vCPUs (Intel Xeon), summing to 45 min.", "r²SCAN single point, 9 runs (20 atoms, 48 k-points, spin-polarised): 88 s to 14 min each on 16 vCPUs, summing to 69 min.", "UppASD, classical Heisenberg Monte Carlo temperature scan with the model's ground state and spin waves (4 spins and 24 couplings per cell, supercells of some thousands of spins): 38 s on 16 vCPUs (AMD EPYC).", "Together these used 22 vCPU-hours."]}}